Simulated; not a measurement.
{"formula": "Cu5Au2Zn4", "space_group": "C2/m", "property": "Bader charges", "method": {"name": "r²SCAN, with Bader's analysis of the density", "program": "our DFT code", "known_error": "In our tests on over 100 crystals, our DFT code's and VASP's mean charges of an element differed by 0.01 e in the median, and by about 0.3 e at most, in perchlorates, where our DFT code's match a calculation with all the electrons."}, "notes": ["Sites are numbered by element in the order of the structure's list, and are given only where an element's atoms differ by 0.05 e or more.", "A Bader charge is not an oxidation state: in a salt it's usually smaller, and in an alloy it also counts how the atoms share the space.", "Our own script averages the atoms' charges, and gives any maximum of the density on a bond between two like atoms of a non-metal or metalloid to those atoms.", "Electrons between the atoms, as in an electride, count as an atom's unless the density has a maximum there.", "The values leave out spin–orbit coupling."], "values": {"mean_charges_e": {"Cu": 0.04, "Au": -0.68, "Zn": 0.29}, "charges_of_unlike_sites_e": {"Cu1": -0.01, "Cu2": 0.1, "Cu3": 0.0, "Zn1": 0.21, "Zn2": 0.37}, "mean_basin_volumes_Å3": {"Cu": 12.2, "Au": 19.0, "Zn": 12.1}}, "structure": {"cell": {"a": 13.775, "b": 3.729, "c": 5.916, "beta": 104.32}, "sites": [["Cu", "2a", 0, 0, 0], ["Cu", "4i", 0.2702, 0, 0.3523], ["Cu", "4i", 0.3594, 0, 0.8292], ["Au", "4i", 0.0971, 0, 0.4539], ["Zn", "4i", 0.1819, 0, 0.9152], ["Zn", "4i", 0.4571, 0, 0.2584]], "relaxed_in": "r²SCAN", "starting_structure": "a calculated one from the Alexandria database"}, "ground_state": {"method": "r²SCAN", "program": "our DFT code", "energy_above_hull_meV_per_atom": 27, "magnetic_order": "none"}, "run_times": {"this_property": ["Our DFT code, r²SCAN single point with Bader charges (11 atoms, 588 k-points): 26 s on 16 vCPUs (AMD EPYC)."]}}